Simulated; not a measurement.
{"title": "Ga dissolved in MoSi₂", "series": ["Ga in silicides, between the sites", "Ga in silicides, on a metal's site", "Ga in silicides, on a non-metal's site", "Guests in MoSi₂, between the sites", "Guests in MoSi₂, on the Mo site", "Guests in MoSi₂, on the Si site"], "method": "Plane-wave PAW DFT in our DFT code, in a neutral periodic cell of the ideal crystal, of fixed size, at 0 K, with no zero-point energy or spin–orbit coupling. The learned potential PET-OMat-S 1.0 proposed starting structures, and gives none of the values. r²SCAN relaxed them with quicker settings: a 2×2×2 k-mesh, a smearing of 0.2 eV, coarser grids, larger cores for a host's late metals, and plane waves that fade out around 390 eV. r²SCAN's energies are single points at those structures, on a 5×5×5 mesh (interpolated from a coarser one) with that cutoff at 450 eV and a search for lower electronic and magnetic states, and are extrapolated from a smearing of 0.1 eV to none. PBEsol, RPBE and optB86b-vdW gave single points on the coarse mesh, with spin only where r²SCAN has moments and with those structures stretched to each one's own lattice, and take r²SCAN's correction for the mesh.", "definitions": "A solution energy is that of putting one guest atom in the crystal, and is positive where that costs energy. The guest comes from orthorhombic (α) Ga. A removed host atom goes to a reservoir at either of two limits. Each is where the host meets that pure element (body-centred cubic Mo; diamond-cubic Si) or, if that comes first, where the other element's vacancies cost nothing. Each method has its own limits, which are named as in r²SCAN. These are outer bounds, which ignore antisites, the host's other compounds and any that the guest would form. A relaxation volume is by how much the defect would swell the crystal at a fixed shape (which the bulk modulus also assumes), from the cell's pressure. The strain energy is roughly what that swelling would take off the solution energy, and hasn't been taken off. A route's highest saddle includes the making of any vacancy, and so is its activation energy in equilibrium, along its easiest direction. Routes and sites that aren't listed aren't compared, and may be lower.", "known_errors": "These solution energies haven't been checked against measurements. Interstitials' barriers in compounds haven't been checked against measurements. In compounds, activation energies were on average 51% off the measured ones, and 9 of 10 were too high. That misses our mark for the values. In tests, a final mesh 1.6 times as dense moved 9 solution energies by 0.03 eV on average (0.9% of their size, and 0.06 eV at most). Cells of twice the size moved 15 solution energies by 0.05 eV on average (1.4% of their size, and 0.19 eV at most). VASP in our DFT code's place moved 9 solution energies by 0.01 eV on average (0.3% of their size, and 0.03 eV at most).", "doubts": ["Some of these results are doubtful; see the notes after them."], "host": {"name": "MoSi₂", "structure": "tetragonal MoSi₂ type", "space_group": "I4/mmm (139)", "r²SCAN lattice constants, Å": [3.202, 3.202, 7.819], "r²SCAN bulk modulus, GPa": 219, "supercell": "192 sites, at least 15.01 Å from their images", "formation energy, eV per atom": {"r²SCAN": -0.47, "PBEsol": -0.6, "RPBE": -0.46, "optB86b-vdW": -0.46}, "r²SCAN mean Bader charges, e": {"Mo": 0.15, "Si": -0.08}, "r²SCAN chemical potentials, in eV from the pure elements'": {"Mo-rich": {"Mo": 0.0, "Si": -0.71}, "Si-rich": {"Mo": -1.41, "Si": 0.0}}}, "sites": {"on the Mo site": {"solution energy, eV": {"against pure Mo": {"r²SCAN": 4.84, "PBEsol": 4.42, "RPBE": 4.38, "optB86b-vdW": 4.38}, "Mo-rich": {"r²SCAN": 4.84, "PBEsol": 4.42, "RPBE": 4.38, "optB86b-vdW": 4.38}, "Si-rich": {"r²SCAN": 3.43, "PBEsol": 2.62, "RPBE": 3.0, "optB86b-vdW": 3.01}}, "in r²SCAN": {"guest's nearest atoms' distances, Å": {"Si": [2.68, 2.68, 2.7, 2.7, 2.7, 2.7, 2.7, 2.7, 2.7, 2.7], "Mo": [3.19, 3.19, 3.19, 3.19]}, "guest's Bader charge, e": 0.34, "guest's Bader volume, Å³": 12.8, "guest's moment, μB": 0.0, "relaxation volume, Å³": 4.5, "those distances in the perfect crystal, Å": {"Si": [2.6, 2.6, 2.6, 2.6, 2.6, 2.6, 2.6, 2.6, 2.62, 2.62]}, "guest's distance from the site, Å": 0.0, "largest move of a host atom, Å": 0.11, "strain energy of the fixed cell, eV": 0.01, "atoms around the guest (x y z from it, Å)": "Si 0.00 0.00 -2.68; Si 0.00 0.00 2.68; Si -1.68 -1.67 1.30; Si -1.68 -1.67 -1.30; Si 1.68 -1.67 1.30; Si 1.68 -1.67 -1.30; Si -1.67 1.68 -1.30; Si 1.68 1.68 -1.30; Si 1.68 1.68 1.30; Si -1.67 1.68 1.30; Mo 0.00 -3.19 0.00; Mo -3.19 0.00 0.00; Mo 3.19 0.00 0.00; Mo 0.00 3.19 0.00"}}, "on the Si site": {"solution energy, eV": {"against pure Si": {"r²SCAN": 0.46, "PBEsol": 0.61, "RPBE": 0.55, "optB86b-vdW": 0.48}, "Mo-rich": {"r²SCAN": -0.24, "PBEsol": -0.29, "RPBE": -0.15, "optB86b-vdW": -0.21}, "Si-rich": {"r²SCAN": 0.46, "PBEsol": 0.61, "RPBE": 0.55, "optB86b-vdW": 0.48}}, "in r²SCAN": {"guest's nearest atoms' distances, Å": {"Si": [2.59, 2.62, 2.62, 2.62, 2.62, 3.19, 3.19, 3.19, 3.19], "Mo": [2.64, 2.66, 2.66, 2.66, 2.66]}, "guest's Bader charge, e": 0.13, "guest's Bader volume, Å³": 12.1, "guest's moment, μB": 0.0, "relaxation volume, Å³": 2.4, "those distances in the perfect crystal, Å": {"Si": [2.58, 2.63, 2.63, 2.63, 2.63], "Mo": [2.6, 2.6, 2.6, 2.6, 2.62]}, "guest's distance from the site, Å": 0.03, "largest move of a host atom, Å": 0.05, "strain energy of the fixed cell, eV": 0.0, "atoms around the guest (x y z from it, Å)": "Si 0.00 0.00 -2.59; Si 1.60 -1.60 1.31; Si 1.60 1.60 1.32; Si -1.60 -1.60 1.31; Si -1.60 1.60 1.31; Mo 0.00 0.00 2.64; Mo 1.63 -1.63 -1.34; Mo 1.63 1.63 -1.34; Mo -1.63 -1.63 -1.34; Mo -1.63 1.63 -1.34; Si 3.18 0.00 -0.03; Si 0.00 3.19 -0.03; Si -3.19 0.00 -0.03; Si 0.00 -3.19 -0.03"}}, "added, as an interstitial": {"solution energy, eV": {"r²SCAN": 5.46, "PBEsol": 5.45, "RPBE": 5.33, "optB86b-vdW": 5.26}, "agreement": "r²SCAN, PBEsol, RPBE and optB86b-vdW put it from 5.26 to 5.46 eV, a spread of 4% of r²SCAN's value.", "in r²SCAN": {"form": "The guest is on a site of Si, 0.08 Å from its centre. An atom of Si (3.7 Å from the guest) lies off the sites, 2.19 Å from an atom of Si.", "guest's nearest atoms' distances, Å": {"Si": [2.48, 2.56, 2.6, 2.64, 2.69, 3.15, 3.15], "Mo": [2.59, 2.65, 2.66, 2.69, 2.7]}, "guest's moment, μB": 0.0, "relaxation volume, Å³": 21.1, "atoms around the guest (x y z from it, Å)": "Si -1.67 -1.18 1.41; Si -0.06 -0.04 -2.56; Mo 1.57 1.59 -1.31; Si 1.56 1.59 1.35; Si 1.59 -1.59 1.38; Mo 1.60 -1.64 -1.33; Mo -1.70 1.58 -1.30; Si -1.67 1.62 1.35; Mo -0.04 -0.01 2.69; Mo -1.70 -1.67 -1.27; Si 3.15 -0.03 0.00; Si -0.06 3.15 0.00; Si 0.40 -3.23 -0.05; Si -3.32 0.01 -0.03", "strain energy of the fixed cell, eV": 0.12}}}, "notes_on_the_results": {"doubts": ["In r²SCAN the guest and a vacancy on the Si sites still repel by 0.27 eV when 4.53 Å apart. If that comes from the cell's size, that site's solution, binding and activation energies are off by up to as much.", "The route as an interstitial has doubts, which its own record lists.", "The route by Si vacancies has doubts, which its own record lists."]}, "run_times": ["r²SCAN relaxation of the perfect supercell, in our DFT code (192 atoms): 129 s on 16 vCPUs (AMD EPYC).", "r²SCAN single points at the full cutoff, on the fine mesh with a search for lower electronic states, and on the coarse mesh, in our DFT code, 9 runs (192 to 193 atoms): 624 to 3,447 s each on 32 vCPUs (AMD EPYC, Intel Xeon).", "single points in PBEsol, RPBE, optB86b-vdW, in our DFT code, 4 runs (192 to 193 atoms): 216 to 1,814 s each on 8 vCPUs (AMD EPYC, Intel Xeon).", "relaxations of a reference crystal or molecule in each functional, in our DFT code, 8 runs (1 to 8 atoms): 5 to 183 s each on 8 vCPUs (AMD EPYC).", "a search for single sites' forms with the learned potential PET-OMat-S 1.0, which only proposes structures, 2 runs (192 atoms): 98 to 126 s each on 4 vCPUs (AMD EPYC).", "r²SCAN relaxations of one site, in our DFT code, 2 runs (192 atoms): 596 to 810 s each on 8 vCPUs (Intel Xeon).", "a search for forms and paths with the learned potential PET-OMat-S 1.0, which only proposes structures, 2 runs (193 atoms): 957 to 2,661 s each on 8 vCPUs (AMD EPYC, Intel Xeon).", "a stretch of the search for the lowest path, which is many r²SCAN relaxations and elastic bands, in our DFT code, 7 runs (193 atoms): 3 to 3,639 s each on 16 vCPUs (AMD EPYC, Intel Xeon)."]}